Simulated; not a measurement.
{"step": "Co(CO)* → Co* + CO*", "face": "CoAl(110)", "about": "Part of a network of reactions for the thermal atomic layer deposition of CoAl on itself. The slab was cut from the crystal at rev-vdW-DF2's lattice (a = 2.839 Å), and is 6.2 Å thick, with its lowest 50% of atoms held and Al and Co outermost. It's the face that NiAl and RhAl have lowest in rev-vdW-DF2, and its surface energy is 5% above that of CoAl's own lowest, (210), at the middle of the film's range of chemical potentials. In rev-vdW-DF2's tests of this slab with Cl, CO and an adatom, a finer k-mesh than the energies' moved an energy of adsorption by up to 0.02 eV (0.8%), a wider cell (where the site was the same) by 0.006 eV (0.3%), and more held layers by 0.04 eV (1.9%), where the percentages are of those energies' mean size. The clean slab has no moment in rev-vdW-DF2, but r²SCAN+rVV10 has a magnetic state that is 41 meV an atom lower, which isn't used.", "method": "Plane-wave PAW DFT in our DFT code. rev-vdW-DF2 made the structures and vibrations, from starts that learned potentials proposed, and r²SCAN+rVV10, optB88-vdW and RPBE are single points on those structures. optB88-vdW is close kin to rev-vdW-DF2, so their agreement shows little, and RPBE has no dispersion, so it binds large fragments too weakly. A star marks what is adsorbed. Each fragment is alone in its cell on a clean face, where a film that grows is crowded and rough. Energies are electronic, with no zero-point energy unless they say so. The slab is Al32Co32, with its lowest 32 atoms held, in a cell of 0.91 nm² by 22.5 Å, with a dipole correction. Its k-mesh is 2×2 shifted for structures and 3×3 shifted for energies, which are extrapolated from a Gaussian smearing of 0.2 eV. Each energy had a search for lower electronic states. rev-vdW-DF2's also tested for a magnet, and the other methods have spin only where it found one. Wavenumbers are with the slab held still, so by the reduced mass the stretch of a bond to one of its atoms is too low, by up to about half where that atom is much the lighter. Reactants and products are each at their lowest found, and apart, from runs that aren't among those timed here. Atoms count as bonded within 1.22 times the sum of their covalent radii plus 0.1 Å, and hollows of different stacking aren't told apart.", "search": "The learned potential PET-MAD began 18 scans and 40 guesses with the bonds half made, and refined the lowest, which it also tried at 24 other places. Another learned potential climbed from 32 copies of the lowest tops. DFT tried 3 of the lowest paths, and a lower one may exist. Moves between sites and conformers are taken to be faster than the step. One calculator jumped between all these structures, which is the likely cause of any warning on its trajectory's energy.", "known_errors": ["Against 15 barriers of small molecules on Ru, Rh, Ir and NiAl, derived from measurements (three are those of functionals that match molecular beams, one of them RPBE), the mean absolute error was 0.41 eV (46% of the mean size) in rev-vdW-DF2, 0.50 (55%) in r²SCAN+rVV10, 0.35 (39%) in optB88-vdW and 0.16 (18%) in RPBE. On average rev-vdW-DF2 put the 7 from the gas 0.56 eV (77%) too low, the 5 splittings on the surface 0.29 eV (31%) too low and the 3 recombinations 0.28 eV (22%) too high. In rev-vdW-DF2, 29 differences between them of over 0.2 eV (0.87 on average) were 58% off, and 86% had the right sign. So rev-vdW-DF2 missed our pass mark (0.2 eV and 25%, with differences under 50% off and 85% right in sign). RPBE met it. Trends between faces are barely tested. No measured case had a halogen, a precursor or a large ligand, or was on Mo or a silicide.", "In all 26 whole reactions that were checked against tabulated enthalpies (of metal halides, carbonyls and RuO₄), all four methods put the way from the gaseous precursor to the film too far uphill, by a mean 1.6 to 1.9 eV a molecule (47% to 57% of the mean size). Their spread doesn't show this error, and how it's shared among the steps is unknown.", "A random 162 steps were searched again on PET-MAD alone, about three times as hard and from another seed. In rev-vdW-DF2 its top was over 0.1 eV lower (about 14% of a typical barrier) in 24, and that much higher in 11. Only 10 of the lower ones were converged saddles that lead to the products, and those were at most 0.5 eV lower.", "As a test of the program alone, VASP made r²SCAN+rVV10 single points on the same structures for 1099 steps of smaller fragments without spin. Its barriers differed from our DFT code's by a mean 0.004 eV (0.6% of their mean size), and by at most 0.03."], "outcome": "The top is a saddle that was converged on DFT's forces, with a negative curvature along its mode. DFT relaxations from its two sides gave the structures before and after it. Those could stop at 0.05 eV/Å, so either may be a shelf and no true minimum.", "top_above_the_reactants_eV": {"rev-vdW-DF2": 0.06, "r²SCAN+rVV10": 0.07, "optB88-vdW": 0.06, "RPBE": 0.1, "range": "0.04 eV, of values near zero (0.01 eV without RPBE)"}, "reaction_energy_eV": {"rev-vdW-DF2": -0.53, "optB88-vdW": -0.53, "RPBE": -0.6, "signs": "agree"}, "rates": {"about": "By transition-state theory, at kT/h over the highest in free energy of the top and the two sides, with no tunnelling, diffusion or count of equivalent paths. Where two fragments meet, a constant is per site, and is to be multiplied by both coverages. The adsorbate's atoms vibrate harmonically on a rigid slab, with imaginary modes and those under 50 cm⁻¹ raised to that, which understates the entropy of what is loosely bound.", "°C": [200, 300, 400], "forward": {"rev-vdW-DF2_zero_point_change_to_the_top_eV": -0.01, "rev-vdW-DF2_prefactor_over_the_top_at_300_°C_per_s": "2.6e+12", "log10_rate_constant_per_s": {"rev-vdW-DF2": [11.8, 11.9, 12.0], "r²SCAN+rVV10": [11.7, 11.8, 11.9], "optB88-vdW": [11.8, 11.9, 12.0], "RPBE": [11.4, 11.6, 11.7], "range": [0.4, 0.3, 0.3], "range_without_RPBE": [0.1, 0.1, 0.1]}}, "backward": {"rev-vdW-DF2_zero_point_change_to_the_top_eV": -0.02, "rev-vdW-DF2_prefactor_over_the_top_at_300_°C_per_s": "3.1e+12", "log10_rate_constant_per_s": {"rev-vdW-DF2": [6.4, 7.5, 8.3], "r²SCAN+rVV10": [6.6, 7.6, 8.4], "optB88-vdW": [6.4, 7.5, 8.3], "RPBE": [5.3, 6.6, 7.5], "range": [1.3, 1.0, 0.9], "range_without_RPBE": [0.2, 0.1, 0.1]}}}, "in_rev-vdW-DF2": {"apart": {"Co(CO)*": "Co to 2 Al and 2 Co; C to 1 Co", "Co*": "Co to 2 Al and 2 Co", "CO*": "C to 1 Co"}, "along_the_path": {"before": {"eV_against_the_top_on_the_structures_mesh": -0.04, "parting_Co1–C2_Å": 1.95, "bonded": "Co to 2 Al and 2 Co; C to 1 Co"}, "top": {"eV_against_the_top_on_the_structures_mesh": 0.0, "parting_Co1–C2_Å": 2.19, "bonded": "Co to 2 Al and 2 Co; C to 1 Co"}, "after": {"eV_against_the_top_on_the_structures_mesh": -0.53, "parting_Co1–C2_Å": 4.35, "bonded": "Co to 2 Al and 2 Co; C to 1 Co"}}, "at_the_top": {"bonds_to_the_slab_Å": {"Co1–Co(s)": [2.15, 2.4], "Co1–Al(s)": [2.51, 2.52], "C2–Co(s)": [1.74]}, "own_bonds_Å": {"Co1–C2": 2.19, "C2–O3": 1.18}, "bader_charge_e": -0.78, "bader_charges_e": {"Co1": -0.33, "C2": 0.67, "O3": -1.11}, "work_function_eV": {"clean": 5.0, "with_it": 4.96}, "d_band_centre_of_the_bonded_atoms_when_clean_eV": -0.72, "moment_of_the_cell_μB": 2.02, "largest_move_of_a_slab_atom_Å": 0.31, "wavenumbers_cm-1": "54i 54 102 129 188 292 421 447 1849", "structure_Å": "Co1 0.00 0.00 1.47; C2 1.26 1.77 1.73; O3 1.41 1.97 2.88; Al(s) -1.50 1.37 -0.01; Al(s) 1.79 -0.96 -0.01; Co(s) 1.10 1.56 0.01; Co(s) -0.78 -1.11 -0.19"}}, "doubts": ["Some of these results are doubtful; see the notes after them."], "notes_on_the_results": {"doubts": ["Co(CO)* has a moment, but r²SCAN+rVV10 would make the whole slab a magnet. So that method ran without spin, and its energy includes rev-vdW-DF2's change with spin, of -0.35 eV.", "Co* has a moment, but r²SCAN+rVV10 would make the whole slab a magnet. So that method ran without spin, and its energy includes rev-vdW-DF2's change with spin, of -0.68 eV.", "Co* has a moment in RPBE that differs from rev-vdW-DF2's by over 2 μB, so that energy may include the slab's own magnetism.", "Co* had the program's warning on its electronic state: unconfirmed state.", "The top has a moment, but r²SCAN+rVV10 would make the whole slab a magnet. So that method ran without spin, and its energy includes rev-vdW-DF2's change with spin, of -0.30 eV.", "The top had the program's warning on its electronic state: unconfirmed state."]}, "run_times": ["a search for a fragment's poses with the learned potential PET-MAD (67 atoms): 413 s on 16 vCPUs (AMD EPYC).", "a search for a step's saddles with the learned potential PET-MAD (67 atoms): 928 s on 16 vCPUs (AMD EPYC).", "rev-vdW-DF2 search for a saddle and its ends in our DFT code, with the learned potential PET-MAD choosing the steps (67 atoms): 1,986 s on 16 vCPUs (AMD EPYC).", "rev-vdW-DF2 relaxation of a slab in our DFT code (64 atoms): 17 s on 16 vCPUs (AMD EPYC).", "rev-vdW-DF2 single point on a slab in our DFT code, with a search for lower electronic states, 4 runs (64 to 67 atoms): 11 to 512 s each on 16 vCPUs (AMD EPYC).", "r²SCAN+rVV10 single point on a slab in our DFT code, with a search for lower electronic states, 2 runs (64 to 67 atoms): 62 to 80 s each on 16 vCPUs (AMD EPYC).", "optB88-vdW single point on a slab in our DFT code, with a search for lower electronic states, 2 runs (64 to 67 atoms): 23 to 802 s each on 16 vCPUs (AMD EPYC).", "RPBE single point on a slab in our DFT code, with a search for lower electronic states, 2 runs (64 to 67 atoms): 15 to 342 s each on 16 vCPUs (AMD EPYC).", "searches for saddles and their ends with a learned potential, and not DFT (67 atoms): 13 s on one shared H100.", "rev-vdW-DF2 force constants of an adsorbate by finite differences in our DFT code (67 atoms): 493 s on 16 vCPUs (AMD EPYC)."]}